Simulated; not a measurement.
{"formula": "Rh2CuZn3", "space_group": "P4/mmm", "property": "electric field gradients and quadrupole couplings", "method": {"name": "r²SCAN", "program": "dft", "known_error": "In our tests on 74 crystals, 83 quadrupole couplings of various elements lay typically 10% from the measured ones, and within 25% four times in five, though small ones can be far off."}, "notes": ["The gradients are for atoms at rest. Vzz is the tensor's principal value of largest size. A coupling is the size of eQVzz/h, for the isotope's tabulated quadrupole moment Q (Stone, IAEA, INDC(NDS)-0833, 2021). A site's number counts its element's sites in the structure's order."], "caution": "Some of these results are doubtful; see the notes after them.", "values": {"sites": {"Rh": {"Vzz_1e21_V_per_m2": 0.45, "asymmetry": 0.0}, "Cu": {"Vzz_1e21_V_per_m2": -4.53, "asymmetry": 0.0, "Vzz_axis": "along c (towards a neighbouring Rh)", "isotope": "63Cu", "quadrupole_coupling_size_MHz": 24.1, "highest_NQR_line_MHz": 12.1}, "Zn1": {"Vzz_1e21_V_per_m2": -0.16, "asymmetry": 0.0, "isotope": "67Zn", "quadrupole_coupling_size_MHz": 0.484, "highest_NQR_line_MHz": 0.145}, "Zn2": {"Vzz_1e21_V_per_m2": 1.31, "asymmetry": 0.0, "isotope": "67Zn", "quadrupole_coupling_size_MHz": 3.87, "highest_NQR_line_MHz": 1.16}}}, "structure": {"cell": {"a": 3.017, "c": 8.6}, "sites": [["Rh", "2g", 0, 0, 0.3257], ["Cu", "1a", 0, 0, 0], ["Zn", "1d", 0.5, 0.5, 0.5], ["Zn", "2h", 0.5, 0.5, 0.1637]], "relaxed_in": "r²SCAN", "starting_structure": "a calculated one from the Alexandria database"}, "ground_state": {"method": "r²SCAN", "program": "dft", "energy_above_hull_meV_per_atom": 35, "magnetic_order": "none"}, "notes_on_the_results": {"notes": ["By Löwdin's projections, Cu's d orbitals hold 9.82 electrons, and dxy + dx²−y² − (dxz + dyz)/2 − dz² is 0.00, with z along the axis of Vzz. These counts move charge from anions to cations, so they compare only between sites with like neighbours, and to about 0.03 electron. A positive imbalance makes Vzz more positive, but uneven p orbitals, which aren't counted, often outweigh it.", "At Rh, Zn1 and Zn2, a coarser mesh of k-points may change the gradient by up to a quarter, or by 0.04 × 10²¹ V/m² where it is small.", "The remaining notes are on the crystal's structure and ground state.", "The crystal lies 35 meV per atom above another structure of this formula, one from Alexandria in space group Cmmm."]}, "run_times": {"this_property": ["r²SCAN single point with electric field gradients (6 atoms, 5,054 k-points): 18 s on 16 vCPUs (Intel Xeon).", "r²SCAN single point with electric field gradients (6 atoms, 2,250 k-points): 30 s on 4 vCPUs (Intel Xeon).", "r²SCAN single point (6 atoms, 1,024 k-points): 24 s on 4 vCPUs (Intel Xeon).", "Together these used 8.4 vCPU-minutes."]}}